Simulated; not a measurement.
{"formula": "RaAc2PdO5", "space_group": "P4/mbm", "property": "relaxed structure and formation energy", "method": {"name": "r²SCAN", "program": "dft", "known_error": "On oxides and halides in our tests, it missed measured formation enthalpies by 0.07 eV per atom and volumes by 1% on average."}, "notes": ["A learned potential took the relaxation's first steps, and DFT finished it. No distortion of lower symmetry was looked for, except any that an order of spins or orbitals brings, so the crystal may be unstable against one.", "The values with spin–orbit coupling rest on a further run, with no atom moved. All the others leave it out.", "The hull is built from a list of measured and predicted phases of these elements, in the same method. Most of those were relaxed by a learned potential and then loosely by DFT, which in a few left the potential's cell as it was.", "In our tests the cohesive energies of 22 transition metals missed by 0.4 eV per atom on average, and a compound carries its elements' errors in proportion.", "A label such as O1 counts that element's sites, in the structure's order.", "The formation energy is relative to bcc Ra, fcc Pd (ferromagnetic in r²SCAN, unlike the real metal; the moments lower that metal by about 10 meV per Pd atom), fcc Ac and O₂ molecules.", "Our list of phases has no other structure of this formula, so none was compared.", "Nearly all the compounds of Ra from which the hull is built are copies of like elements' compounds, so a missing competing phase is likelier than usual.", "Radium and actinium have no stable isotopes, so this crystal is radioactive.", "In our tests on compounds of Rh, Ir, Pd, Pt or Au with oxygen or a halogen, the gap in r²SCAN was typically 30 to 50% narrower than HSE06's, which may itself be too wide."], "structure": {"cell": {"a": 7.141, "c": 6.033}, "sites": [["Ra", "2a", 0, 0, 0], ["Pd", "2d", 0, 0.5, 0], ["Ac", "4h", 0.1748, 0.6748, 0.5], ["O", "2b", 0, 0, 0.5], ["O", "8k", 0.3614, 0.8614, 0.242]], "relaxed_in": "r²SCAN", "before_relaxation": {"source": "a guess, made by putting other elements into another crystal's structure, with its cell estimated from like compounds, by learned potentials and a fit to DFT's volumes", "space_group": "P4/mbm", "cell": {"a": 7.127, "c": 6.028}, "sites": [["Ra", "2a", 0, 0, 0], ["Pd", "2d", 0, 0.5, 0], ["Ac", "4h", 0.174, 0.674, 0.5], ["O", "2b", 0, 0, 0.5], ["O", "8k", 0.3618, 0.8618, 0.247]]}}, "values": {"formation_energy_eV_per_atom": -2.812, "energy_above_hull_meV_per_atom": 0, "cohesive_energy_eV_per_atom": 5.79, "band_gap_eV": 2.74, "gap_is_direct": false, "least_direct_gap_eV": 2.76, "density_g_per_cm3": 9.35, "volume_Å3_per_atom": 17.09, "magnetic_order": "none", "formation_energy_with_spin_orbit_eV_per_atom": -2.81, "band_gap_with_spin_orbit_eV": 2.71, "least_direct_gap_with_spin_orbit_eV": 2.74, "dimensions_of_bonding": 3, "is_polar": false, "nearest_neighbours_Å": {"Pd–O": 2.02, "Ac–O": 2.44, "Ra–O": 3.02}, "neighbours": {"Ra": "10 O (2 at 3.02 and 8 at 3.13 Å)", "Pd": "4 O at 2.02 Å [PdO₄ square]", "Ac": "8 O (2 at 2.44, 2 at 2.64 and 4 at 2.74 Å)", "O1": "4 Ac at 2.64 Å and 2 Ra at 3.02 Å", "O2": "1 Pd at 2.02 Å, 3 Ac (1 at 2.44 and 2 at 2.74 Å) and 2 Ra at 3.13 Å"}, "shortest_distances_of_other_pairs_Å": {"Pd–Ac": 3.5, "Ac–Ac": 3.53, "Ra–Pd": 3.57}, "lowest_mixture_of_other_formulas": [{"formula": "Ac4PdO7", "space_group": "P-1", "share_of_atoms": 0.667, "formation_energy_eV_per_atom": -3.141, "structure_is_by_analogy": true}, {"formula": "Ra2PdO3", "space_group": "Immm", "share_of_atoms": 0.333, "formation_energy_eV_per_atom": -2.039, "structure_is_by_analogy": true}], "energy_above_that_mixture_meV_per_atom": -38}, "notes_on_the_results": {"notes": ["Through its 10 O, Ra shares faces with 8 Ac, edges with 4 Ra and 4 Pd, and corners with 2 Ra and 8 Ac. Through its 4 O, Pd shares edges with 4 Ra and 4 Ac, and corners with 4 Ac. Through its 8 O, Ac shares faces with 4 Ra and 5 Ac, edges with 2 Pd, and corners with 4 Ra, 2 Pd and 2 Ac.", "The relaxed crystal is itself among the listed phases, one built by analogy with a form of BaPr₂PdO₅.", "No moments survive from a start with parallel spins.", "The band gap is indirect, from Z to a point near k = (0.25, 0.25, 0.5). The least direct gap lies at a point near k = (0.25, 0.25, 0.5). Here k is in the reciprocal axes of the conventional cell."]}, "run_times": {"relaxation_and_ground_state": ["The learned potential PET-MAD, first guess at the structure, which DFT may not use (18 atoms): 19 s on 4 vCPUs (AMD EPYC).", "r²SCAN single point, 3 runs (18 atoms): from 31 s (24 k-points) to 69 s (36 k-points, spin-polarised) on 4 vCPUs (Intel Xeon), summing to 2.5 min.", "r²SCAN relaxation (18 atoms, 36 k-points, 6 steps): 2.5 min on 4 vCPUs (Intel Xeon).", "r²SCAN single point with band energies (18 atoms, 36 k-points, bands at 39 k-points): 14 s on 16 vCPUs (Intel Xeon).", "r²SCAN single point with band energies (18 atoms, 36 k-points, bands at 34 k-points): 48 s on 4 vCPUs (Intel Xeon).", "r²SCAN+SOC single point with band energies (18 atoms, 24 k-points, bands at 12 k-points): 43 s on 16 vCPUs (AMD EPYC).", "Together these used 39 vCPU-minutes."]}}